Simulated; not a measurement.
{"formula": "KCoS2", "space_group": "P-3m1", "property": "effective masses", "method": {"name": "r²SCAN without spin–orbit coupling or phonons, as the bare bands' conductivity masses, averaged over each edge's carriers at 300 K", "program": "The DFT code and BoltzTraP2 26.3.1", "known_error": "We have no test on the edges of a gap that may lie between d levels, whose masses depend strongly on the functional."}, "notes": ["A carrier's mass is the harmonic mean over directions.", "The distance to the next band is the least at one k-point, among the states within 0.1 eV of the edge.", "Coordinates of k are in the reciprocal axes of the conventional cell.", "The remaining notes are on the crystal's structure and ground state.", "The gap in r²SCAN is typically 20 to 30% too narrow, by our tests."], "caution": "Some of these results are doubtful; see the notes after them.", "values": {"electron_mass_mₑ": 0.76, "electron_masses_by_direction_mₑ": {"in the ab plane": 0.61, "along c": 1.6}, "electron_density_of_states_mass_mₑ": 2.8, "effective_density_of_conduction_states_at_300_K_per_cm3": 1.2e+20, "conduction_bottom_at": "near k = (0.25, 0, 0.33)", "distance_to_the_next_conduction_band_eV": 0.37, "hole_mass_mₑ": 2.7, "hole_masses_by_direction_mₑ": {"in the ab plane": 2.3, "along c": 4.2}, "hole_density_of_states_mass_mₑ": 8.6, "effective_density_of_valence_states_at_300_K_per_cm3": 6.3e+20, "valence_top_at": "near k = (0.08, 0.06, 0.5)", "distance_to_the_next_valence_band_eV": 0.04}, "structure": {"cell": {"a": 3.482, "c": 7.016}, "sites": [["K", "1a", 0, 0, 0], ["Co", "1b", 0, 0, 0.5], ["S", "2d", "1/3", "2/3", 0.3381]], "relaxed_in": "r²SCAN", "starting_structure": "a calculated one from the Alexandria database"}, "ground_state": {"method": "r²SCAN", "program": "dft", "energy_above_hull_meV_per_atom": 49, "magnetic_order": "none"}, "notes_on_the_results": {"notes": ["HSE06 puts the valence top at Γ, so the holes' masses may differ from these.", "The remaining notes are on the crystal's structure and ground state.", "Another structure of this formula, one built by analogy in space group C2/c, lies 17 meV per atom below the crystal."]}, "run_times": {"this_property": ["r²SCAN single point with band energies, 6 runs (4 atoms, 196 k-points): from 6 s (bands at 254 k-points) to 13 s (bands at 320 k-points) on 4 vCPUs (Intel Xeon), summing to 58 s.", "BoltzTraP2, band interpolation and Boltzmann transport (4 atoms, 5 bands, 596 irreducible k-points): 13 s on 4 vCPUs (AMD EPYC).", "Together these used 4.7 vCPU-minutes."]}}